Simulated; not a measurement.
{"series": "Core levels after adsorption of Cl on the close-packed faces of bare metals", "what_changes": "the metal", "about": "These values are gathered from the members' own records, and the series may have further members that aren't given here. A pair of members is compared in the methods that have both. The methods disagree on it if two put it in opposite orders, each by more than any stated margin, and it's otherwise too close to tell if one is within that margin. Signs are counted likewise. A percentage is null where the mean size is within the margin. Agreement between methods doesn't show that they're right.", "quantities": [{"quantity": "Cl 2p3/2 binding energy from the Fermi level, in eV", "methods_and_checks": ["Plane-wave PAW DFT in VASP 6.6.1, as the difference of total energies with and without a core hole, corrected on a surface for the hole's periodic images. Each functional takes the same structure, which r²SCAN+rVV10 in our DFT code relaxed, mostly from a learned potential's proposal. Each element's binding energies are tied to one measured line, so the functionals' agreement on their size shows little, and it's their changes between members that test them. The runs have a frozen core, and on our test molecules r²SCAN's 2p shifts of Al, Si, P and S were on average 6 to 7% larger than all-electron PySCF's, by up to 0.6 eV, and some metals' were off by as large a share or more. A small shift whose initial- and final-state parts nearly cancel can be off by a larger one. A member with unlike atoms of an element gives the sort that its note names. Unless the quantity names an element, that atom can be of another element from one member to the next, as the one that binds comes first. Outside metals each face has its own zero, its vacuum level, so a change of binding energy between faces includes that of their potentials, and spectra wouldn't show it as it stands. Members can differ in their site and coverage, and their own records have the known errors."], "members": [{"member": "bare Al(111)", "note": "2p3/2 of Cl, bonded to Al of the surface; its sort is unchecked against measurements", "r²SCAN": 198.12, "RPBE": 198.16, "PBEsol": 198.2}, {"member": "bare Co(0001)", "note": "2p3/2 of Cl, bonded to 3 Co of the surface", "r²SCAN": 198.67, "RPBE": 198.75, "PBEsol": 198.76}, {"member": "bare Cu(111)", "note": "2p3/2 of Cl, bonded to 3 Cu of the surface", "r²SCAN": 198.34, "RPBE": 198.41, "PBEsol": 198.41}, {"member": "bare Mo(110)", "note": "2p3/2 of Cl, bonded to 3 Mo of the surface", "r²SCAN": 199.36, "RPBE": 199.4, "PBEsol": 199.43}, {"member": "bare Ru(0001)", "note": "2p3/2 of Cl, bonded to 3 Ru of the surface", "r²SCAN": 198.85, "RPBE": 198.93, "PBEsol": 198.98}, {"member": "bare Rh(111)", "note": "2p3/2 of Cl, bonded to 3 Rh of the surface", "r²SCAN": 198.65, "RPBE": 198.73, "PBEsol": 198.78}, {"member": "bare W(110)", "note": "2p3/2 of Cl, bonded to 3 W of the surface; its sort is unchecked against measurements", "r²SCAN": 199.58, "RPBE": 199.64, "PBEsol": 199.66}, {"member": "bare Ir(111)", "note": "2p3/2 of Cl, bonded to 3 Ir of the surface", "r²SCAN": 198.83, "RPBE": 198.92, "PBEsol": 198.96}, {"member": "bare Pt(111)", "note": "2p3/2 of Cl, bonded to 3 Pt of the surface", "r²SCAN": 198.48, "RPBE": 198.58, "PBEsol": 198.63}], "agreement": {"margin": 0.1, "all methods": {"on_each_member's_sign": {"agree": 9, "disagree": 0}, "on_each_pair's_order": {"agree": 34, "disagree": 0, "too_close_to_tell": 2}}, "RPBE against r²SCAN": {"on_each_member's_sign": {"agree": 9, "disagree": 0}, "on_each_pair's_order": {"agree": 34, "disagree": 0, "too_close_to_tell": 2}, "mean_difference": 0.0711, "mean_absolute_difference_as_percent_of_the_mean_size": 0.0, "mean_absolute_difference_in_changes_between_members_as_percent_of_their_mean_size": 4.5}, "PBEsol against r²SCAN": {"on_each_member's_sign": {"agree": 9, "disagree": 0}, "on_each_pair's_order": {"agree": 34, "disagree": 0, "too_close_to_tell": 2}, "mean_difference": 0.103, "mean_absolute_difference_as_percent_of_the_mean_size": 0.1, "mean_absolute_difference_in_changes_between_members_as_percent_of_their_mean_size": 6.6}}}, {"quantity": "shift from the substrate's own line, of a surface atom that the species has changed, in eV", "methods_and_checks": ["Plane-wave PAW DFT in VASP 6.6.1, as the difference of total energies with and without a core hole, corrected on a surface for the hole's periodic images. Each functional takes the same structure, which r²SCAN+rVV10 in our DFT code relaxed, mostly from a learned potential's proposal. Each element's binding energies are tied to one measured line, so the functionals' agreement on their size shows little, and it's their changes between members that test them. The runs have a frozen core, and on our test molecules r²SCAN's 2p shifts of Al, Si, P and S were on average 6 to 7% larger than all-electron PySCF's, by up to 0.6 eV, and some metals' were off by as large a share or more. A small shift whose initial- and final-state parts nearly cancel can be off by a larger one. A member with unlike atoms of an element gives the sort that its note names. Unless the quantity names an element, that atom can be of another element from one member to the next, as the one that binds comes first. Outside metals each face has its own zero, its vacuum level, so a change of binding energy between faces includes that of their potentials, and spectra wouldn't show it as it stands. Members can differ in their site and coverage, and their own records have the known errors."], "members": [{"member": "bare Al(111)", "note": "2p3/2 of surface Al bonded to 6 Al, and to Cl of the species; its sort is unchecked against measurements", "r²SCAN": 0.37, "RPBE": 0.38, "PBEsol": 0.38}, {"member": "bare Co(0001)", "note": "2p3/2 of surface Co bonded to 9 Co, and to Cl of the species; its own record has a doubt", "r²SCAN": -0.17, "RPBE": -0.2, "PBEsol": -0.21}, {"member": "bare Cu(111)", "note": "2p3/2 of surface Cu bonded to 9 Cu, and to Cl of the species", "r²SCAN": -0.23, "RPBE": -0.24, "PBEsol": -0.23}, {"member": "bare Mo(110)", "note": "3d5/2 of surface Mo bonded to 10 Mo, and to Cl of the species", "r²SCAN": -0.15, "RPBE": -0.17, "PBEsol": -0.16}, {"member": "bare Ru(0001)", "note": "3d5/2 of surface Ru bonded to 9 Ru, and to Cl of the species", "r²SCAN": -0.27, "RPBE": -0.25, "PBEsol": -0.23}, {"member": "bare Rh(111)", "note": "3d5/2 of surface Rh bonded to 9 Rh, and to Cl of the species", "r²SCAN": -0.34, "RPBE": -0.35, "PBEsol": -0.33}, {"member": "bare W(110)", "note": "4f7/2 of surface W bonded to 10 W, and to Cl of the species; its sort is unchecked against measurements", "r²SCAN": -0.14, "RPBE": -0.13, "PBEsol": -0.12}, {"member": "bare Ir(111)", "note": "4f7/2 of surface Ir bonded to 9 Ir, and to Cl of the species", "r²SCAN": -0.36, "RPBE": -0.36, "PBEsol": -0.34}, {"member": "bare Pt(111)", "note": "4f7/2 of surface Pt bonded to 9 Pt, and to Cl of the species", "r²SCAN": -0.1, "RPBE": -0.13, "PBEsol": -0.12}], "agreement": {"margin": 0.1, "all methods": {"on_each_member's_sign": {"agree": 8, "disagree": 0, "too_close_to_tell": 1}, "on_each_pair's_order": {"agree": 20, "disagree": 0, "too_close_to_tell": 16}}, "RPBE against r²SCAN": {"on_each_member's_sign": {"agree": 8, "disagree": 0, "too_close_to_tell": 1}, "on_each_pair's_order": {"agree": 21, "disagree": 0, "too_close_to_tell": 15}, "mean_difference": -0.00667, "mean_absolute_difference_as_percent_of_the_mean_size": 6.6, "mean_absolute_difference_in_changes_between_members_as_percent_of_their_mean_size": 9.8}, "PBEsol against r²SCAN": {"on_each_member's_sign": {"agree": 8, "disagree": 0, "too_close_to_tell": 1}, "on_each_pair's_order": {"agree": 20, "disagree": 0, "too_close_to_tell": 16}, "mean_difference": 0.00333, "mean_absolute_difference_as_percent_of_the_mean_size": 8.0, "mean_absolute_difference_in_changes_between_members_as_percent_of_their_mean_size": 12.8}}}]}